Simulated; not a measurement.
{"material": "amorphous La₄₆Hf₃₈Si₁₆ oxynitride with 6% N", "nominal_atomic_percent": {"Hf": 13.98, "La": 16.92, "N": 3.79, "O": 59.42, "Si": 5.89}, "how_its_cells_were_made": "The learned potential PET-MAD-S 1.6 cooled 6 melts of about 100 atoms (starting temperature 4300 to 4500 K) at 94 to 99 K/ps, with its pressure corrected to DFT's, to 45% of their starting temperature, and then to 300 K in a few ps. VASP, in r²SCAN+rVV10 without spin, then relaxed each glass's atoms and volume at 0 K. Springs kept the hot anions from pairing. So fast a quench leaves more disorder than a real glass has, and the composition may really crystallise or unmix.", "cell": "Number 2 of 6. One cell's values scatter about the glass's.", "atoms_in_the_cell": {"Hf": 14, "La": 18, "N": 4, "O": 61, "Si": 6}, "structure": {"method": "A learned potential's quench, last relaxed in r²SCAN+rVV10 by our DFT code.", "cubic_cell_side_angstrom": 11.565, "positions_angstrom": {"Hf": [[7.79, 9.87, 6.94], [9.45, 3.3, 2.85], [5.23, 7.11, 3.45], [0.69, 8.39, 3.61], [7.08, 2.89, 9.59], [9.66, 10.07, 1.26], [4.07, 2.98, 8.21], [1.8, 0.88, 8.89], [5.84, 11.53, 9.95], [1.17, 10.42, 6.41], [5.78, 3.34, 3.31], [1.12, 4.54, 7.88], [2.75, 6.56, 6.39], [6.51, 10.29, 3.84]], "La": [[7.57, 5.43, 1.1], [7.24, 0.94, 1.39], [2.29, 4.82, 3.45], [6.66, 1.53, 6.25], [4.52, 9.8, 6.93], [9.0, 7.48, 3.85], [1.11, 5.86, 0.29], [1.99, 8.79, 9.53], [3.38, 10.9, 1.33], [10.59, 7.49, 7.47], [2.48, 1.87, 5.24], [9.77, 0.12, 8.88], [9.7, 0.09, 4.46], [4.1, 3.11, 0.19], [5.22, 6.25, 8.92], [6.48, 8.95, 0.53], [10.07, 4.05, 10.04], [8.84, 4.23, 6.1]], "N": [[7.63, 3.23, 2.04], [4.77, 9.04, 4.3], [2.27, 9.64, 2.87], [2.93, 11.02, 5.32]], "O": [[5.74, 1.6, 8.52], [5.52, 10.64, 2.02], [9.61, 6.65, 9.46], [6.57, 8.12, 7.16], [1.12, 6.72, 2.57], [7.4, 10.89, 11.01], [5.0, 1.97, 1.9], [9.57, 2.45, 4.63], [4.59, 10.27, 10.85], [4.36, 7.82, 1.61], [5.18, 4.0, 9.64], [7.8, 4.5, 10.52], [4.37, 2.21, 6.44], [7.94, 3.02, 7.76], [3.14, 7.19, 10.8], [10.73, 4.39, 7.68], [0.17, 1.4, 10.07], [2.73, 10.82, 8.18], [6.64, 6.79, 4.84], [3.48, 4.97, 7.76], [11.07, 7.51, 4.98], [8.68, 0.16, 6.77], [8.69, 6.72, 6.23], [3.82, 3.19, 3.94], [5.66, 6.59, 11.31], [0.88, 4.55, 9.88], [9.27, 5.15, 3.37], [6.6, 5.5, 7.23], [0.06, 7.81, 10.76], [1.67, 4.87, 5.79], [1.22, 6.57, 7.79], [8.23, 9.52, 4.93], [11.54, 10.29, 4.89], [10.82, 3.13, 1.31], [2.21, 8.49, 5.36], [0.86, 2.49, 3.38], [6.42, 10.51, 8.36], [7.95, 9.9, 2.23], [8.79, 1.89, 10.05], [0.92, 0.97, 1.12], [9.07, 8.37, 0.04], [9.66, 0.35, 2.12], [10.65, 8.97, 2.51], [1.71, 11.06, 10.71], [6.98, 7.45, 2.34], [6.83, 3.45, 4.96], [3.33, 1.84, 9.8], [3.73, 6.3, 4.61], [10.14, 5.91, 0.28], [0.42, 0.47, 7.35], [7.13, 0.62, 3.82], [1.84, 3.47, 1.17], [5.54, 5.15, 2.59], [0.56, 9.2, 7.84], [6.2, 10.82, 5.8], [3.71, 7.74, 7.79], [6.06, 1.72, 11.02], [9.29, 9.46, 8.12], [2.03, 2.61, 7.72], [3.47, 5.37, 0.93], [10.69, 10.92, 11.25]], "Si": [[3.15, 9.62, 4.31], [10.06, 7.27, 10.88], [4.17, 6.74, 0.43], [0.41, 0.31, 11.28], [7.06, 6.78, 6.39], [0.69, 2.5, 1.77]]}}, "density": {"method": "The volume that VASP's r²SCAN+rVV10 gave after the learned potential's quench.", "known_error": "It was 4% from the measured density (root mean square) in 45 oxide glasses and dense films.", "g_per_cm3": 6.66}, "thermal_conductivity": {"method": "Calculated by the harmonic theory of Allen and Feldman, in r²SCAN+rVV10 without spin, by our plane-wave PAW DFT code. That relaxed the cell's atoms again at its volume, to 0.003 eV/Å, and found its force constants by perturbation theory, at 500 eV and Γ. They were interpolated to 4×4×4 wavevectors, with the long-ranged forces of the Born charges. A mode's diffusivity sums its couplings to the others by the heat flux, and we gave that sum's delta function a Gaussian's standard deviation of 0.95 meV, which is four spacings of the lower half of the modes. The modes have Bose–Einstein statistics, and the structure is frozen at every temperature. Anharmonicity, the long free paths of sound waves, any electrons' heat and a film's interfaces are left out.", "known_error": "It usually reads low, and it failed its check on films. For about 55 bulk oxide glasses at room temperature, it gave a median 0.8 of the measured value, and 0.65 to 1.1 for eight in ten. About a quarter of those were measured as diffusivities, which we multiplied by our own heat capacities. For 19 oxide and nitride films the median was 0.8 too, but that range was 0.5 to 1.6, and it predicted the changes between one laboratory's films no better than assuming none. In–Zn and In–Ga–Zn oxides read 0.45 to 0.75, and no oxide of Hf or Zr could be checked. Other temperatures are nearly unchecked, and the cold values can be much lower still, as Si₃N₄'s was at 100 K.", "at_300_k_w_per_m_k": 0.654, "along_x_y_and_z_at_300_k_w_per_m_k": [0.628, 0.638, 0.694], "by_temperature_w_per_m_k": {"100 K": 0.362, "150 K": 0.476, "200 K": 0.558, "250 K": 0.614, "300 K": 0.654, "400 K": 0.702, "500 K": 0.728, "600 K": 0.744}}, "dielectric_response": {"method": "Perturbation theory in r²SCAN+rVV10 by our DFT code, on a shifted 2×2×2 mesh, with the ions' part from the harmonic modes at Γ. One soft mode can dominate that part in a cell.", "known_error": "These weren't themselves checked against measurements. In 356 oxide cells both constants were a median 2% above those of a method in VASP, whose static constant erred by about 25% against measured oxides. That one was 1.6 to 1.8 times too high for five of nine films with much La or Zr, and only 0.4 to 0.6 of the four highest measured constants, those of Nb₂O₅, SrTa₂O₆, LaLuO₃ and a bismuth borate.", "electronic_dielectric_constant": 3.98, "static_dielectric_constant": 18.9, "mean_born_charges_e": {"Hf": 4.6, "La": 4.13, "N": -2.91, "O": -2.4, "Si": 3.18}}, "run_times": ["r²SCAN+rVV10 relaxation, perturbation theory with a field and Allen–Feldman sums in our DFT code (103 atoms): 874 s on 16 vCPUs (AMD EPYC)."]}